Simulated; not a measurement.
{"formula": "SmTaO4", "space_group": "P2/c", "property": "orbital make-up of the electronic states", "method": {"name": "r²SCAN, with Löwdin's projections of the states", "program": "our DFT code", "known_error": "In our tests on 61 crystals, our DFT code and VASP agreed within 0.05 eV on a centre and 1 point on a share nine times in ten, but another choice of orbitals often changes a share by 10 to 60% of itself, and typically moves a centre by 0.1 eV, or by 0.3 for an early metal's d and 0.7 for a metal's p."}, "notes": ["Our DFT code projects the states on free atoms' orbitals, made orthogonal by Löwdin's method, and our own script averages over energy, so counts and shares are approximate.", "A shell's centre is the mean energy of the middle 80% of its filled states, over all its element's atoms, and its marks are the means around their 10% and 90% points. Its count includes its share of the bonds, so a formally empty shell has one too.", "What a shell has below the lowest energy that is counted, as in the 2s bands of N, O and F, is left out, so its count can be short.", "Energies are from the valence-band top, and states are counted down to −12 eV. A shell may have gaps between its marks, so its centre is a mean and needn't be a level. Weight in a distant band can pull a mark far out, and the centre too.", "The shares of the highest filled and the lowest empty state are means over any states that are degenerate with them. Those within 0.3 eV can differ, since a flatter band nearby can outweigh that state.", "The rest of the states lies in shells that aren't named, such as most elements' outer s, or in no orbital, as between the atoms. Most metals' empty p shells aren't projected on, so their neighbours' counts and shares take in part of that weight.", "The d shell of Sm is wide enough to take in part of the neighbours' states, so its weight in the filled states can be too high.", "These states are calculated without spin–orbit coupling, which would split Ta 5d.", "The remaining notes are on the crystal's structure and ground state.", "Sm is calculated as trivalent, with its 4f electrons held in the core, so their moment and levels are left out. Its PAW file is pslibrary's, regenerated with an added f projector that was set by agreement with VASP.", "Sm's empty 4f level may really lie below the conduction band, and narrow the gap.", "The gap in r²SCAN is usually too narrow, unless a real 4f level lies inside it.", "The ground state's values with spin–orbit coupling are our DFT code's without it, plus the changes that VASP finds in r²SCAN, since our DFT code can't add it with our PAW files that hold 4f electrons in the core."], "values": {"filled_shells": {"Sm 5d": {"electrons_per_atom": 1.1, "centre_eV": -2.75, "lower_mark_eV": -4.3, "upper_mark_eV": -0.9}, "Ta 5d": {"electrons_per_atom": 2.3, "centre_eV": -3.41, "lower_mark_eV": -4.4, "upper_mark_eV": -1.6}, "O 2p": {"electrons_per_atom": 4.9, "centre_eV": -2.08, "lower_mark_eV": -4.1, "upper_mark_eV": -0.5}}, "shares_within_0.3_eV_of_the_valence_band_top_percent": {"O 2p": 95, "Sm 5d": 1, "Ta 5d": 1, "the rest": 2}, "shares_within_0.3_eV_of_the_conduction_band_bottom_percent": {"Ta 5d": 70, "Sm 5d": 14, "O 2p": 12, "the rest": 4}, "shares_of_the_highest_filled_state_percent": {"O 2p": 97, "Sm 5d": 1, "the rest": 2}, "shares_of_the_lowest_empty_state_percent": {"Ta 5d": 69, "Sm 5d": 19, "O 2p": 9, "the rest": 3}}, "structure": {"cell": {"a": 5.195, "b": 5.54, "c": 5.388, "beta": 96.7}, "sites": [["Sm", "2e", 0, 0.2355, 0.25], ["Ta", "2f", 0.5, 0.6905, 0.25], ["O", "4g", 0.255, 0.089, 0.6063], ["O", "4g", 0.2721, 0.4383, 0.99]], "relaxed_in": "r²SCAN", "starting_structure": "a calculated one from the Materials Project"}, "ground_state": {"method": "r²SCAN", "program": "our DFT code", "energy_above_hull_meV_per_atom": 0, "magnetic_order_without_4f_moments": "none"}, "run_times": {"this_property": ["Our DFT code, r²SCAN single point with density of states (12 atoms, 5×5×5 k-mesh, 1,210-point k-mesh for the density of states): 21 s on 16 vCPUs (AMD EPYC)."]}}